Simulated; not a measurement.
{"formula": "CsCu2MoBr8", "space_group": "C2/m", "property": "Bader charges", "method": {"name": "r²SCAN+U+rVV10 (U = 2.7 eV on Mo), with Bader's analysis of the density", "program": "our DFT code", "known_error": "In our tests on over 100 crystals, our DFT code's and VASP's mean charges of an element differed by 0.01 e in the median, and by about 0.3 e at most, in perchlorates, where our DFT code's match a calculation with all the electrons."}, "notes": ["Sites are numbered by element in the order of the structure's list, and are given only where an element's atoms differ by 0.05 e or more.", "A Bader charge is not an oxidation state: in a salt it's usually smaller, and in an alloy it also counts how the atoms share the space.", "Our own script averages the atoms' charges, and gives any maximum of the density on a bond between two like atoms of a non-metal or metalloid to those atoms.", "Electrons between the atoms, as in an electride, count as an atom's unless the density has a maximum there.", "The remaining notes are on the crystal's structure and ground state.", "r²SCAN binds monovalent Cu in halides too weakly against divalent Cu and the metal, by 0.3 to 0.5 eV for each Cu atom in our tests against measurement. So it makes the real CuCl, CuBr and CuI unstable, and halides with less Cu too stable.", "r²SCAN+U+rVV10 can choose the wrong magnetic order, or give one to a crystal that really has none."], "caution": "The crystal's structure or ground state is in some doubt; see the notes after the results.", "values": {"mean_charges_e": {"Cs": 0.87, "Cu": 0.79, "Mo": 1.56, "Br": -0.5}, "charges_of_unlike_sites_e": {"Br1": -0.45, "Br2": -0.51, "Br3": -0.52}, "mean_basin_volumes_Å3": {"Cs": 38.6, "Cu": 14.4, "Mo": 15.1, "Br": 35.1}}, "structure": {"cell": {"a": 10.311, "b": 7.33, "c": 10.016, "beta": 98.11}, "sites": [["Cs", "2a", 0, 0, 0], ["Cu", "4i", 0.365, 0, 0.7026], ["Mo", "2c", 0, 0, 0.5], ["Br", "4i", 0.2496, 0, 0.4847], ["Br", "4i", 0.3346, 0, 0.9246], ["Br", "8j", 0.0251, 0.2451, 0.6915]], "relaxed_in": "r²SCAN+U+rVV10 (U = 2.7 eV on Mo)", "starting_structure": "a calculated one from the Alexandria database"}, "ground_state": {"method": "r²SCAN+U+rVV10", "program": "our DFT code", "energy_above_hull_meV_per_atom": 105, "magnetic_order": "ferrimagnetic"}, "notes_on_the_results": {"notes": ["The basins leave out 3% of the cell, where the density is under 0.001 electrons per bohr³.", "The remaining notes are on the crystal's structure and ground state.", "The crystal comes out as a metal with its U, which suits insulators: a U favours moments, and an order of charges or orbitals that would open a gap can be missed."]}, "run_times": {"this_property": ["Our DFT code, r²SCAN+U+rVV10 single point with Bader charges (12 atoms, 256 k-points, spin-polarised): 1.7 min on 16 vCPUs (Intel Xeon)."]}}